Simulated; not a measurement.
{"pair": "Br–W", "atomic_numbers": [35, 74], "series": ["Short-range repulsion between Br and another atom", "Short-range repulsion between W and another atom"], "about": "The energy of two neutral atoms as they're pushed together, over that of the separate atoms in the same method. It sets how an ion scatters and slows in plasma etching, sputtering and implantation. Each value is that of the lowest electronic state found with the nuclei at rest. A real collision can be too fast to stay in that state, and can eject electrons, and in a solid the neighbours change the last few eV.", "method": "All-electron calculations in PySCF, spin-unrestricted, with scalar relativity (spin-free X2C), Gaussian nuclei, density fitting and no spin–orbit coupling. The basis is Dyall's uncontracted all-electron triple-zeta one, to which we added even-tempered diffuse functions, and d and f functions in its gaps. It has no counterpoise correction. Of the functionals, r²SCAN is the main one, and only ωB97M-V has a term for dispersion.", "search": "At each distance r²SCAN searched the spins and the numbers of filled σ, π, δ and φ orbitals, in the like double-zeta basis, with real orbitals and the symmetry C2v. It moved one electron at a time, tried the neighbouring distances' configurations and orbitals, and tried opposite spins on the two atoms. The other methods ranked up to twelve of its configurations within 2 eV of its lowest, in that basis. Its own lowest few and each of theirs were then run in the triple-zeta basis, where each method gives its lowest. They all start from r²SCAN's orbitals, so they can miss a state that it puts higher or lacks, as where Hartree–Fock would part the two spins further, or slide into another of the same symmetry. No solution's stability was tested, so one may be a saddle point, and too high. For each free atom, up to eight within 2 eV were run in every method. A d-block atom was also run from every high-spin filling of its s and d orbitals, and of their hybrids. Under about 100 eV, Hartree–Fock then made a like search of its own for the pair, and gives the lower of its two results. MP2 and CCSD(T) weren't run on that search's states.", "correlated_methods": "CCSD(T) is unrestricted MP2 in the triple-zeta basis, plus the difference between CCSD(T) and MP2 in the double-zeta one, without its highest empty orbitals. For the pair it's the lowest over the configurations that are lowest in r²SCAN, ωB97M-V or MP2. A run with an amplitude over 0.6 has broken down, and isn't counted, for the pair or for an atom. CCSD(T) also needs the same Hartree–Fock determinant in both bases. So under 100 eV it isn't given where a jump in the difference between their MP2 correlation energies suggests otherwise, as at about 0.2% of points. MP2 and CCSD(T) correlate the outer 33 of the 109 electrons, and are given only at distances where a gap still lies between those and the rest. In MP2 tests of four heavy pairs that freeze shallow shells, that raised the repulsion by up to 4% at 20 to 110 eV, and by up to 16% at a few eV.", "formulas": "ZBL, Kr–C and Molière aren't calculations of this pair. They're the general screened Coulomb formulas that simulators of sputtering and implantation use, with the last two on Firsov's screening length, as in SDTrimSP's manual (Mutzke et al., report IPP 2019-02).", "numerical_checks": "A sample of 89 pairs was searched again, about twice as widely. Atoms with open d shells are the hardest to search, and there is one such atom in 39 of those pairs, and two in 14. Of the sample's 1845 distances, the second search was over 0.05 eV lower at 5 (at worst by 0.08 eV, for Mg–La at 2.2 Å, or 4% of its energy of 2.11 eV), and the first at 4 (at worst by 0.12 eV, for Br–Zr at 2 Å, or 7.1% of its energy of -1.67 eV). At 24 test geometries of 12 pairs, a much finer grid, exact integrals on the same density, and dropping fewer nearly dependent functions each moved r²SCAN's repulsion by at most 0.004 eV, and at most 0.7%.", "lab_check": "This sort of pair hasn't been checked against measurements, which we have only for pairs of noble gases. Pairs of noble gases missed our check against 26 curves of 14 pairs, which were fitted to the scattering of fast beams between 1954 and 1974, and mostly come from one review (Leonas, Sov. Phys. Usp. 15, 266 (1973)). At the middles of those curves, from 0.4 to 78 eV, r²SCAN's closest approach is off by a mean 5.4% (the mark was 5%, the signed mean is +3.7% and the worst 13%), CCSD(T)'s by 5.4% and the ZBL formula's by 9.7%. In its changes between pairs, of a mean 0.61 Å, r²SCAN is off by 21% (the mark was a third), with the right sign in 219 of the 222 over 0.1 Å.", "doubts": ["All the methods lack spin–orbit coupling, which is strong in W. In rough tests of six pairs with W, Pt, Pb or Bi (smeared r²SCAN without spin, in the double-zeta basis), it raised the repulsion by 8 to 48% at 2 to 5 eV, and moved it by up to 5% near 35 eV, and by at most 0.6% over 200 eV. So the last few eV are probably too low, and the free atom's spin needn't be the real one's."], "free_atoms_in_r²SCAN": {"Br": {"spin": 1, "highest_filled_level_eV": -7.75}, "W": {"spin": 6, "highest_filled_level_eV": -4.3}}, "energies_eV": [{"distance_Å": 0.35, "r²SCAN": 8844.3, "LDA": 8824.6, "PBE0": 8838.7, "ωB97M-V": 8843.1, "Hartree–Fock": 8846.4, "ZBL": 9798.8, "Kr–C": 8894.8, "Molière": 10108.7}, {"distance_Å": 0.4, "r²SCAN": 6039.9, "LDA": 6023.7, "PBE0": 6036.1, "ωB97M-V": 6039.8, "Hartree–Fock": 6043.3, "ZBL": 6750.1, "Kr–C": 6075.1, "Molière": 7221.7}, {"distance_Å": 0.45, "r²SCAN": 4258.9, "LDA": 4245.8, "PBE0": 4256.4, "ωB97M-V": 4259.6, "Hartree–Fock": 4263.9, "ZBL": 4781.5, "Kr–C": 4261.4, "Molière": 5268.7}, {"distance_Å": 0.5, "r²SCAN": 3054.9, "LDA": 3043.3, "PBE0": 3053.1, "ωB97M-V": 3055.6, "Hartree–Fock": 3061.3, "ZBL": 3464.5, "Kr–C": 3055.8, "Molière": 3903.7}, {"distance_Å": 0.6, "r²SCAN": 1597.3, "LDA": 1589.2, "PBE0": 1596.3, "ωB97M-V": 1597.8, "Hartree–Fock": 1601.2, "MP2": 1599.0, "CCSD(T)": 1599.9, "ZBL": 1916.9, "Kr–C": 1656.2, "Molière": 2214.4}, {"distance_Å": 0.7, "r²SCAN": 891.0, "LDA": 884.6, "PBE0": 890.5, "ωB97M-V": 891.4, "Hartree–Fock": 894.8, "MP2": 891.2, "CCSD(T)": 892.2, "ZBL": 1118.1, "Kr–C": 946.6, "Molière": 1295.2}, {"distance_Å": 0.8, "r²SCAN": 530.2, "LDA": 524.7, "PBE0": 530.0, "ωB97M-V": 530.7, "Hartree–Fock": 534.9, "MP2": 530.1, "CCSD(T)": 531.3, "ZBL": 678.2, "Kr–C": 562.2, "Molière": 773.9}, {"distance_Å": 0.9, "r²SCAN": 328.0, "LDA": 323.1, "PBE0": 328.0, "ωB97M-V": 328.5, "Hartree–Fock": 333.6, "MP2": 327.8, "CCSD(T)": 329.2, "ZBL": 424.4, "Kr–C": 343.2, "Molière": 469.9}, {"distance_Å": 1.0, "r²SCAN": 207.3, "LDA": 202.9, "PBE0": 207.4, "ωB97M-V": 207.7, "Hartree–Fock": 213.5, "MP2": 206.7, "CCSD(T)": 208.3, "ZBL": 272.6, "Kr–C": 213.9, "Molière": 288.9}, {"distance_Å": 1.1, "r²SCAN": 132.7, "LDA": 128.8, "PBE0": 132.9, "ωB97M-V": 133.4, "Hartree–Fock": 139.5, "MP2": 131.7, "CCSD(T)": 133.5, "ZBL": 179.1, "Kr–C": 135.3, "Molière": 179.4}, {"distance_Å": 1.2, "r²SCAN": 86.17, "LDA": 82.66, "PBE0": 86.37, "ωB97M-V": 86.67, "Hartree–Fock": 92.55, "MP2": 85.33, "CCSD(T)": 86.79, "ZBL": 120.1, "Kr–C": 86.62, "Molière": 112.3}, {"distance_Å": 1.3, "r²SCAN": 55.08, "LDA": 51.94, "PBE0": 55.23, "ωB97M-V": 55.43, "Hartree–Fock": 60.96, "MP2": 54.15, "CCSD(T)": 55.45, "ZBL": 82.06, "Kr–C": 55.96, "Molière": 70.83}, {"distance_Å": 1.4, "r²SCAN": 34.98, "LDA": 32.12, "PBE0": 35.09, "ωB97M-V": 35.19, "Hartree–Fock": 40.06, "MP2": 34.03, "CCSD(T)": 35.15, "ZBL": 57.01, "Kr–C": 36.41, "Molière": 44.93}, {"distance_Å": 1.5, "r²SCAN": 21.82, "LDA": 19.21, "PBE0": 21.8, "ωB97M-V": 21.77, "Hartree–Fock": 26.12, "MP2": 20.91, "CCSD(T)": 21.84, "ZBL": 40.22, "Kr–C": 23.84, "Molière": 28.65}, {"distance_Å": 1.6, "r²SCAN": 12.85, "LDA": 10.54, "PBE0": 12.8, "ωB97M-V": 12.7, "Hartree–Fock": 16.56, "MP2": 12.11, "CCSD(T)": 12.79, "ZBL": 28.77, "Kr–C": 15.68, "Molière": 18.35}, {"distance_Å": 1.8, "r²SCAN": 2.897, "LDA": 1.107, "PBE0": 2.973, "ωB97M-V": 2.749, "Hartree–Fock": 5.519, "MP2": 2.426, "CCSD(T)": 2.8, "ZBL": 15.26, "Kr–C": 6.872, "Molière": 7.61}, {"distance_Å": 2.0, "r²SCAN": -1.593, "LDA": -2.617, "PBE0": -1.491, "ωB97M-V": -1.415, "Hartree–Fock": 0.447, "MP2": -1.675, "CCSD(T)": -1.411, "ZBL": 8.411, "Kr–C": 3.051, "Molière": 3.196}, {"distance_Å": 2.2, "r²SCAN": -3.3, "LDA": -4.102, "PBE0": -3.21, "ωB97M-V": -3.198, "Hartree–Fock": -1.697, "MP2": -3.3, "CCSD(T)": -3.168, "ZBL": 4.778, "Kr–C": 1.369, "Molière": 1.356}], "closest_approach": {"about": "The turning point of a head-on collision with that energy in the centre-of-mass frame, by interpolating each method's energies.", "values": [{"energy_eV": 1, "distance_Å": {"r²SCAN": 1.865, "LDA": 1.804, "PBE0": 1.868, "ωB97M-V": 1.865, "Hartree–Fock": 1.968, "MP2": 1.852, "CCSD(T)": 1.866, "ZBL": 2.792, "Kr–C": 2.279, "Molière": 2.272}, "formulas'_errors_in_%_of_r²SCAN's_distance": {"ZBL": 49.7, "Kr–C": 22.2, "Molière": 21.8}, "of_the_methods_but_Hartree–Fock": {"spread_in_%_of_r²SCAN's_distance": 3.5, "against_ZBL": "all stop the atoms closer together"}}, {"energy_eV": 3, "distance_Å": {"r²SCAN": 1.797, "LDA": 1.742, "PBE0": 1.799, "ωB97M-V": 1.792, "Hartree–Fock": 1.879, "MP2": 1.782, "CCSD(T)": 1.794, "ZBL": 2.371, "Kr–C": 2.004, "Molière": 2.015}, "formulas'_errors_in_%_of_r²SCAN's_distance": {"ZBL": 32.0, "Kr–C": 11.5, "Molière": 12.1}, "of_the_methods_but_Hartree–Fock": {"spread_in_%_of_r²SCAN's_distance": 3.2, "against_ZBL": "all stop the atoms closer together"}}, {"energy_eV": 10, "distance_Å": {"r²SCAN": 1.643, "LDA": 1.608, "PBE0": 1.642, "ωB97M-V": 1.64, "Hartree–Fock": 1.7, "MP2": 1.631, "CCSD(T)": 1.641, "ZBL": 1.941, "Kr–C": 1.709, "Molière": 1.738}, "formulas'_errors_in_%_of_r²SCAN's_distance": {"ZBL": 18.1, "Kr–C": 4.0, "Molière": 5.8}, "of_the_methods_but_Hartree–Fock": {"spread_in_%_of_r²SCAN's_distance": 2.1, "against_ZBL": "all stop the atoms closer together"}}, {"energy_eV": 30, "distance_Å": {"r²SCAN": 1.433, "LDA": 1.414, "PBE0": 1.434, "ωB97M-V": 1.434, "Hartree–Fock": 1.468, "MP2": 1.427, "CCSD(T)": 1.434, "ZBL": 1.587, "Kr–C": 1.446, "Molière": 1.49}, "formulas'_errors_in_%_of_r²SCAN's_distance": {"ZBL": 10.7, "Kr–C": 0.9, "Molière": 3.9}, "of_the_methods_but_Hartree–Fock": {"spread_in_%_of_r²SCAN's_distance": 1.4, "against_ZBL": "all stop the atoms closer together"}}, {"energy_eV": 100, "distance_Å": {"r²SCAN": 1.166, "LDA": 1.157, "PBE0": 1.166, "ωB97M-V": 1.167, "Hartree–Fock": 1.181, "MP2": 1.164, "CCSD(T)": 1.167, "ZBL": 1.248, "Kr–C": 1.168, "Molière": 1.225}, "formulas'_errors_in_%_of_r²SCAN's_distance": {"ZBL": 7.0, "Kr–C": 0.2, "Molière": 5.1}, "of_the_methods_but_Hartree–Fock": {"spread_in_%_of_r²SCAN's_distance": 0.9, "against_ZBL": "all stop the atoms closer together"}}, {"energy_eV": 300, "distance_Å": {"r²SCAN": 0.919, "LDA": 0.916, "PBE0": 0.919, "ωB97M-V": 0.919, "Hartree–Fock": 0.923, "MP2": 0.919, "CCSD(T)": 0.92, "ZBL": 0.978, "Kr–C": 0.928, "Molière": 0.992}, "formulas'_errors_in_%_of_r²SCAN's_distance": {"ZBL": 6.4, "Kr–C": 1.0, "Molière": 7.9}, "of_the_methods_but_Hartree–Fock": {"spread_in_%_of_r²SCAN's_distance": 0.5, "against_ZBL": "all stop the atoms closer together"}}, {"energy_eV": 1000, "distance_Å": {"r²SCAN": 0.679, "LDA": 0.678, "PBE0": 0.679, "ωB97M-V": 0.679, "Hartree–Fock": 0.68, "MP2": 0.679, "CCSD(T)": 0.679, "ZBL": 0.722, "Kr–C": 0.69, "Molière": 0.75}, "formulas'_errors_in_%_of_r²SCAN's_distance": {"ZBL": 6.3, "Kr–C": 1.6, "Molière": 10.4}, "of_the_methods_but_Hartree–Fock": {"spread_in_%_of_r²SCAN's_distance": 0.2, "against_ZBL": "all stop the atoms closer together"}}, {"energy_eV": 3000, "distance_Å": {"r²SCAN": 0.503, "LDA": 0.502, "PBE0": 0.503, "ωB97M-V": 0.503, "Hartree–Fock": 0.503, "ZBL": 0.523, "Kr–C": 0.503, "Molière": 0.546}, "formulas'_errors_in_%_of_r²SCAN's_distance": {"ZBL": 4.1, "Kr–C": 0.0, "Molière": 8.5}, "of_the_methods_but_Hartree–Fock": {"spread_in_%_of_r²SCAN's_distance": 0.1, "against_ZBL": "all stop the atoms closer together"}}]}, "momentum_transfer_cross_section": {"about": "The classical scattering integral of 1 − cos θ over the impact area, at that energy in the centre-of-mass frame, by our own quadrature. A calculated curve counts only where it's positive, so the pair's attraction is left out. The nuclear stopping is the energy that the moving atom loses to one at rest, integrated over the impact area, and so is that area times half its loss in a head-on collision. It's for the elements' mean masses, and leaves out electronic stopping.", "values": [{"energy_eV": 100, "area_Å²": {"r²SCAN": 4.91, "LDA": 4.83, "PBE0": 4.92, "ωB97M-V": 4.93, "Hartree–Fock": 5.07, "MP2": 4.89, "CCSD(T)": 4.93, "ZBL": 5.64, "Kr–C": 4.87, "Molière": 5.29}, "formulas'_errors_in_%_of_r²SCAN's_area": {"ZBL": 14.7, "Kr–C": -0.9, "Molière": 7.7}, "nuclear_stopping": {"Br on W": {"energy_in_the_laboratory_eV": 143, "eV_Å²": {"r²SCAN": 298.0, "ZBL": 342.0}}, "W on Br": {"energy_in_the_laboratory_eV": 330, "eV_Å²": {"r²SCAN": 685.0, "ZBL": 786.0}}}}, {"energy_eV": 300, "area_Å²": {"r²SCAN": 3.14, "LDA": 3.12, "PBE0": 3.15, "ωB97M-V": 3.15, "Hartree–Fock": 3.19, "MP2": 3.14, "CCSD(T)": 3.15, "ZBL": 3.53, "Kr–C": 3.16, "Molière": 3.56}, "formulas'_errors_in_%_of_r²SCAN's_area": {"ZBL": 12.3, "Kr–C": 0.5, "Molière": 13.3}, "nuclear_stopping": {"Br on W": {"energy_in_the_laboratory_eV": 430, "eV_Å²": {"r²SCAN": 572.0, "ZBL": 642.0}}, "W on Br": {"energy_in_the_laboratory_eV": 990, "eV_Å²": {"r²SCAN": 1320.0, "ZBL": 1480.0}}}}, {"energy_eV": 1000, "area_Å²": {"r²SCAN": 1.76, "LDA": 1.75, "PBE0": 1.76, "ωB97M-V": 1.76, "Hartree–Fock": 1.77, "MP2": 1.76, "CCSD(T)": 1.76, "ZBL": 1.99, "Kr–C": 1.81, "Molière": 2.12}, "formulas'_errors_in_%_of_r²SCAN's_area": {"ZBL": 12.7, "Kr–C": 2.8, "Molière": 20.3}, "nuclear_stopping": {"Br on W": {"energy_in_the_laboratory_eV": 1435, "eV_Å²": {"r²SCAN": 1070.0, "ZBL": 1200.0}}, "W on Br": {"energy_in_the_laboratory_eV": 3301, "eV_Å²": {"r²SCAN": 2460.0, "ZBL": 2770.0}}}}, {"energy_eV": 3000, "area_Å²": {"r²SCAN": 0.982, "LDA": 0.98, "PBE0": 0.982, "ωB97M-V": 0.982, "Hartree–Fock": 0.982, "ZBL": 1.08, "Kr–C": 0.998, "Molière": 1.18}, "formulas'_errors_in_%_of_r²SCAN's_area": {"ZBL": 10.5, "Kr–C": 1.6, "Molière": 20.6}, "nuclear_stopping": {"Br on W": {"energy_in_the_laboratory_eV": 4304, "eV_Å²": {"r²SCAN": 1780.0, "ZBL": 1970.0}}, "W on Br": {"energy_in_the_laboratory_eV": 9902, "eV_Å²": {"r²SCAN": 4110.0, "ZBL": 4540.0}}}}]}, "electronic_states": {"about": "In r²SCAN. The screening is the energy as a share of the bare nuclei's repulsion. The spin is the excess of electrons with one spin over those with the other, or 2S. Where S² is well over S(S + 1), the determinant mixes several spin states, and its spin needn't be the true ground state's. Other methods' spins are given where their lowest configuration's differs. A dipole is positive if the second atom's end is. The next configuration's energy is over the lowest's, and is given only where one that was run lies within 1 eV. It has to differ in its numbers of σ, π, δ or φ electrons, or of doubly filled orbitals.", "values": [{"distance_Å": 0.35, "screening": 0.083, "electrons": "40 σ, 45 π, 20 δ, 4 φ", "spin": 1, "S²": 0.76, "highest_filled_level_eV": -2.8, "dipole_D": -0.35, "next_configuration_eV": 1.0, "starts_tried": 13}, {"distance_Å": 0.4, "screening": 0.0648, "electrons": "40 σ, 45 π, 20 δ, 4 φ", "spin": 1, "S²": 0.77, "highest_filled_level_eV": -3.42, "dipole_D": 1.77, "spin_in_other_methods": {"Hartree–Fock": 3}, "next_configuration_eV": 0.0, "starts_tried": 14}, {"distance_Å": 0.45, "screening": 0.0514, "electrons": "39 σ, 46 π, 20 δ, 4 φ", "spin": 3, "S²": 3.75, "highest_filled_level_eV": -4.08, "dipole_D": 0.22, "starts_tried": 12}, {"distance_Å": 0.5, "screening": 0.041, "electrons": "40 σ, 45 π, 20 δ, 4 φ", "spin": 1, "S²": 0.78, "highest_filled_level_eV": -3.6, "dipole_D": -3.26, "spin_in_other_methods": {"Hartree–Fock": 3}, "next_configuration_eV": 0.21, "starts_tried": 13}, {"distance_Å": 0.6, "screening": 0.0257, "electrons": "40 σ, 45 π, 20 δ, 4 φ", "spin": 1, "S²": 0.76, "highest_filled_level_eV": -3.25, "dipole_D": -3.97, "next_configuration_eV": 0.99, "starts_tried": 11}, {"distance_Å": 0.7, "screening": 0.0167, "electrons": "40 σ, 45 π, 20 δ, 4 φ", "spin": 1, "S²": 0.76, "highest_filled_level_eV": -3.34, "dipole_D": -3.48, "spin_in_other_methods": {"Hartree–Fock": 3}, "next_configuration_eV": 0.92, "starts_tried": 11}, {"distance_Å": 0.8, "screening": 0.0114, "electrons": "40 σ, 45 π, 20 δ, 4 φ", "spin": 1, "S²": 0.76, "highest_filled_level_eV": -3.45, "dipole_D": -2.91, "spin_in_other_methods": {"Hartree–Fock": 3}, "next_configuration_eV": 0.87, "starts_tried": 10}, {"distance_Å": 0.9, "screening": 0.00792, "electrons": "40 σ, 45 π, 20 δ, 4 φ", "spin": 1, "S²": 0.76, "highest_filled_level_eV": -3.54, "dipole_D": -2.21, "spin_in_other_methods": {"Hartree–Fock": 3}, "next_configuration_eV": 0.94, "starts_tried": 11}, {"distance_Å": 1.0, "screening": 0.00556, "electrons": "40 σ, 45 π, 20 δ, 4 φ", "spin": 1, "S²": 0.76, "highest_filled_level_eV": -3.58, "dipole_D": -1.5, "spin_in_other_methods": {"Hartree–Fock": 3}, "next_configuration_eV": 0.44, "starts_tried": 17}, {"distance_Å": 1.1, "screening": 0.00391, "electrons": "41 σ, 44 π, 20 δ, 4 φ", "spin": 1, "S²": 0.75, "highest_filled_level_eV": -4.37, "dipole_D": -2.2, "starts_tried": 19}, {"distance_Å": 1.2, "screening": 0.00277, "electrons": "42 σ, 44 π, 19 δ, 4 φ", "spin": 1, "S²": 0.75, "highest_filled_level_eV": -4.55, "dipole_D": -1.24, "next_configuration_eV": 0.4, "starts_tried": 16}, {"distance_Å": 1.3, "screening": 0.00192, "electrons": "42 σ, 44 π, 19 δ, 4 φ", "spin": 1, "S²": 0.75, "highest_filled_level_eV": -4.04, "dipole_D": -0.69, "next_configuration_eV": 0.95, "starts_tried": 18}, {"distance_Å": 1.4, "screening": 0.00131, "electrons": "42 σ, 44 π, 19 δ, 4 φ", "spin": 1, "S²": 0.76, "highest_filled_level_eV": -3.52, "dipole_D": -0.38, "spin_in_other_methods": {"Hartree–Fock": 3}, "next_configuration_eV": 0.45, "starts_tried": 19}, {"distance_Å": 1.5, "screening": 0.000877, "electrons": "42 σ, 44 π, 19 δ, 4 φ", "spin": 1, "S²": 0.76, "highest_filled_level_eV": -3.25, "dipole_D": -0.24, "spin_in_other_methods": {"PBE0": 3, "ωB97M-V": 3, "Hartree–Fock": 3}, "next_configuration_eV": 0.03, "starts_tried": 20}, {"distance_Å": 1.6, "screening": 0.000551, "electrons": "42 σ, 45 π, 18 δ, 4 φ", "spin": 3, "S²": 3.77, "highest_filled_level_eV": -3.81, "dipole_D": -0.05, "spin_in_other_methods": {"Hartree–Fock": 5}, "next_configuration_eV": 0.31, "starts_tried": 19}, {"distance_Å": 1.8, "screening": 0.00014, "electrons": "41 σ, 46 π, 18 δ, 4 φ", "spin": 5, "S²": 8.76, "highest_filled_level_eV": -3.93, "dipole_D": 0.56, "spin_in_other_methods": {"LDA": 3, "PBE0": 3, "ωB97M-V": 3, "MP2": 3, "CCSD(T)": 3}, "next_configuration_eV": 0.13, "starts_tried": 20}, {"distance_Å": 2.0, "screening": -8.54e-05, "electrons": "41 σ, 46 π, 18 δ, 4 φ", "spin": 5, "S²": 8.76, "highest_filled_level_eV": -4.23, "dipole_D": 1.19, "next_configuration_eV": 0.6, "starts_tried": 17}, {"distance_Å": 2.2, "screening": -0.000195, "electrons": "41 σ, 46 π, 18 δ, 4 φ", "spin": 5, "S²": 8.77, "highest_filled_level_eV": -4.62, "dipole_D": 1.99, "next_configuration_eV": 0.97, "starts_tried": 16}]}, "convergence_with_the_basis": [{"distance_Å": 0.5, "r²SCAN_eV": {"double_zeta": 3081.8, "triple_zeta": 3054.9, "quadruple_zeta": 3050.8}, "triple_over_quadruple_in_%": 0.1}, {"distance_Å": 0.9, "r²SCAN_eV": {"double_zeta": 332.1, "triple_zeta": 328.0, "quadruple_zeta": 326.0}, "triple_over_quadruple_in_%": 0.6}, {"distance_Å": 1.4, "r²SCAN_eV": {"double_zeta": 35.44, "triple_zeta": 34.98, "quadruple_zeta": 34.68}, "triple_over_quadruple_in_%": 0.9}, {"distance_Å": 1.8, "r²SCAN_eV": {"double_zeta": 2.949, "triple_zeta": 2.897, "quadruple_zeta": 2.867}, "triple_over_quadruple_in_%": 1.0}], "against_VASP": {"about": "How close VASP's PAW files can come. These are other runs than those above: r²SCAN without spin and with Fermi smearing of 0.3 eV, for the pair and its atoms, so that both codes treat spin and occupations alike. The values are free energies. VASP had its PBE-made files, a cubic box of 11 Å and the stated cutoff. Its error is against PySCF with all electrons, and includes those of its frozen cores, its overlapping spheres, its cutoff and its box, and that of PySCF's basis. The box's reached 3.5% in tests with Cs, at 3 eV. VASP's error is given as a percentage only where the all-electron repulsion is over 3 eV. A null is a run that didn't converge or finish, as VASP's may not where its spheres overlap far.", "values": [{"distance_Å": 1.1, "all_electrons_eV": 130.6, "VASP_eV": {"Br and W at 400 eV": 82.89, "Br and W_sv at 400 eV": 104.8, "Br_GW and W_sv_GW at 900 eV": 122.0}, "error_in_%": {"Br and W at 400 eV": -36.5, "Br and W_sv at 400 eV": -19.7, "Br_GW and W_sv_GW at 900 eV": -6.6}}, {"distance_Å": 1.2, "all_electrons_eV": 83.63, "VASP_eV": {"Br and W at 400 eV": 61.55, "Br and W_sv at 400 eV": 71.5, "Br_GW and W_sv_GW at 900 eV": 80.44}, "error_in_%": {"Br and W at 400 eV": -26.4, "Br and W_sv at 400 eV": -14.5, "Br_GW and W_sv_GW at 900 eV": -3.8}}, {"distance_Å": 1.3, "all_electrons_eV": 52.71, "VASP_eV": {"Br and W at 400 eV": 43.99, "Br and W_sv at 400 eV": 47.56, "Br_GW and W_sv_GW at 900 eV": 51.64}, "error_in_%": {"Br and W at 400 eV": -16.6, "Br and W_sv at 400 eV": -9.8, "Br_GW and W_sv_GW at 900 eV": -2.0}}, {"distance_Å": 1.4, "all_electrons_eV": 32.58, "VASP_eV": {"Br and W at 400 eV": 29.82, "Br and W_sv at 400 eV": 30.48, "Br_GW and W_sv_GW at 900 eV": 32.23}, "error_in_%": {"Br and W at 400 eV": -8.5, "Br and W_sv at 400 eV": -6.5, "Br_GW and W_sv_GW at 900 eV": -1.1}}, {"distance_Å": 1.5, "all_electrons_eV": 19.36, "VASP_eV": {"Br and W at 400 eV": 18.79, "Br and W_sv at 400 eV": 18.5, "Br_GW and W_sv_GW at 900 eV": 19.24}, "error_in_%": {"Br and W at 400 eV": -3.0, "Br and W_sv at 400 eV": -4.4, "Br_GW and W_sv_GW at 900 eV": -0.6}}, {"distance_Å": 1.6, "all_electrons_eV": 10.62, "VASP_eV": {"Br and W at 400 eV": 10.64, "Br and W_sv at 400 eV": 10.26, "Br_GW and W_sv_GW at 900 eV": 10.58}, "error_in_%": {"Br and W at 400 eV": 0.2, "Br and W_sv at 400 eV": -3.4, "Br_GW and W_sv_GW at 900 eV": -0.4}}, {"distance_Å": 1.8, "all_electrons_eV": 1.114, "VASP_eV": {"Br and W at 400 eV": 1.171, "Br and W_sv at 400 eV": 1.075, "Br_GW and W_sv_GW at 900 eV": 1.107}}, {"distance_Å": 2.0, "all_electrons_eV": -2.714, "VASP_eV": {"Br and W at 400 eV": -2.718, "Br and W_sv at 400 eV": -2.702, "Br_GW and W_sv_GW at 900 eV": -2.73}}, {"distance_Å": 2.2, "all_electrons_eV": -3.937, "VASP_eV": {"Br and W at 400 eV": -3.94, "Br and W_sv at 400 eV": -3.923, "Br_GW and W_sv_GW at 900 eV": -3.95}}, {"distance_Å": 2.4, "all_electrons_eV": -3.998, "VASP_eV": {"Br and W at 400 eV": -3.987, "Br and W_sv at 400 eV": -3.982, "Br_GW and W_sv_GW at 900 eV": -4.003}}]}, "run_times": ["a free atom's levels in PySCF, in r²SCAN and then Hartree–Fock, to choose its frozen core, 2 runs (1 atoms): 5 to 18 s each on 16 vCPUs (AMD EPYC).", "all-electron runs of a free atom in PySCF: a search of its configurations in r²SCAN, and then LDA, PBE0, ωB97M-V, Hartree–Fock, MP2 and CCSD(T), 2 runs (1 atoms): 47 to 366 s each on 16 vCPUs (AMD EPYC, Intel Xeon).", "all-electron runs of the pair at each distance in PySCF: a search of its configurations in r²SCAN, and then LDA, PBE0, ωB97M-V, Hartree–Fock, MP2 and CCSD(T) (2 atoms): 8,366 s on 32 vCPUs (AMD EPYC).", "a search of the pair's configurations, in all-electron Hartree–Fock in PySCF (2 atoms): 2,403 s on 32 vCPUs (AMD EPYC).", "all-electron runs of a free atom in PySCF, from each high-spin filling of its s and d orbitals: r²SCAN, LDA, PBE0, ωB97M-V, Hartree–Fock, MP2 and CCSD(T) (1 atoms): 236 s on 16 vCPUs (Intel Xeon).", "all-electron r²SCAN single points without spin in PySCF, of the pair and its atoms (2 atoms): 184 s on 16 vCPUs (AMD EPYC)."]}